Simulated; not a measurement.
{"series": "The size of Li on a site of Ti in metals", "what_changes": "the host", "about": "These values are gathered from the members' own records, and the series may have further members that aren't given here. A pair of members is compared in the methods that have both. The methods disagree on it if two put it in opposite orders, each by more than any stated margin, and it's otherwise too close to tell if one is within that margin. Signs are counted likewise. A percentage is null where the mean size is within the margin. Agreement between methods doesn't show that they're right.", "quantities": [{"quantity": "the relaxation volume, in Å³", "methods_and_checks": ["Plane-wave PAW DFT, from supercells' stresses, with each method on its own lattice. On about 4×4×4 k-points the main method (PBEsol, or RPBE in Fe, Co and Ni) missed 63 measured volumes of solutes and vacancies in elemental metals by just over 25% of their mean size on average, with every clear sign right, which narrowly fails a mark that was set beforehand. It was worst in iron and for both vacancies that were checked, whose contractions came out about twice the measured ones. No compound was checked. The series' departures from straight lines depend on the k-mesh, and are unsure."], "members": [{"member": "C54 TiSi2", "PBEsol": 0.5, "r²SCAN": 0.9, "RPBE": 0.8}, {"member": "rock-salt TiC", "PBEsol": 0.6, "r²SCAN": 0.9, "RPBE": 1.0}, {"member": "rock-salt TiN", "PBEsol": -2.0, "r²SCAN": -2.1, "RPBE": -2.1}], "agreement": {"margin": 0.7, "all methods": {"on_each_member's_sign": {"agree": 1, "disagree": 0, "too_close_to_tell": 2}, "on_each_pair's_order": {"agree": 2, "disagree": 0, "too_close_to_tell": 1}}, "r²SCAN against PBEsol": {"on_each_member's_sign": {"agree": 1, "disagree": 0, "too_close_to_tell": 2}, "on_each_pair's_order": {"agree": 2, "disagree": 0, "too_close_to_tell": 1}, "mean_difference": 0.2, "mean_absolute_difference_as_percent_of_the_mean_size": 25.8, "mean_absolute_difference_in_changes_between_members_as_percent_of_their_mean_size": 19.2}, "RPBE against PBEsol": {"on_each_member's_sign": {"agree": 1, "disagree": 0, "too_close_to_tell": 2}, "on_each_pair's_order": {"agree": 2, "disagree": 0, "too_close_to_tell": 1}, "mean_difference": 0.2, "mean_absolute_difference_as_percent_of_the_mean_size": 25.8, "mean_absolute_difference_in_changes_between_members_as_percent_of_their_mean_size": 19.2}}}]}